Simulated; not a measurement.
{"formula": "KMnVBr6", "space_group": "C2/c", "property": "magnetic ground state among collinear orders", "method": {"name": "r²SCAN+U+rVV10 (U = 1.7 eV on Mn and 1 eV on V)", "program": "dft", "known_error": "On oxides and halides with a U in our tests, it told rightly whether a magnet has a net moment or is an antiferromagnet in 158 of 184, missed measured ordered moments by 0.3 μB on average, and gave an order to 10 of 11 that really have none. Its competing phases and elements may have used any of our builds. Put on one zero, their energies agreed within 0.13 meV per atom in nine of ten, but about one magnetic run in fifty ended in another state."}, "notes": ["The moments are spins alone, and a site's is that within a sphere whose radius is about 0.4 of its atom's shortest bond.", "In our tests on five chlorides and bromides, the gap in r²SCAN with a U was up to 1.5 eV too narrow.", "With a U, an order of the d orbitals can distort a crystal far more than it really does."], "caution": "Some of these results are doubtful; see the notes after them.", "structure": {"cell": {"a": 6.787, "b": 11.765, "c": 13.936, "beta": 90.49}, "sites": [["K", "4a", 0, 0, 0], ["Mn", "4e", 0, 0.3333, 0.25], ["V", "4e", 0, 0.668, 0.25], ["Br", "8f", 0.1247, 0.4931, 0.8586], ["Br", "8f", 0.1752, 0.1891, 0.8576], ["Br", "8f", 0.1948, 0.181, 0.3569]], "relaxed_in": "r²SCAN+U+rVV10 (U = 1.7 eV on Mn and 1 eV on V)", "starting_structure": "a calculated one from the Alexandria database"}, "values": {"magnetic_order": "ferromagnetic", "kind_of_order_is_decided_in_this_method": false, "net_moment_μB_per_formula_unit": 7.0, "magnetisation_T": 0.29, "site_moments_μB": {"Mn": 4.55, "V": 1.86}, "list_of_orders": [{"order": "parallel spins", "energy_meV_per_magnetic_atom": 0}, {"order": "spins opposed in none of the Mn–V pairs at 3.91 Å and half at 6.97 Å", "energy_meV_per_magnetic_atom": 0.1}, {"order": "spins opposed in none of the Mn–V pairs at 3.91 Å and all at 6.97 Å", "energy_meV_per_magnetic_atom": 0.1}, {"order": "spins opposed in half of the Mn–V pairs at 3.91 Å and all at 6.97 Å", "energy_meV_per_magnetic_atom": 1.9}, {"order": "spins opposed in all of the Mn–V pairs at 3.91 Å and all at 6.97 Å", "energy_meV_per_magnetic_atom": 4.0}, {"order": "Mn opposed to V (spins opposed in all of the Mn–V pairs at 3.91 Å and all at 6.97 Å)", "energy_meV_per_magnetic_atom": 6.5}]}, "ground_state": {"method": "r²SCAN+U+rVV10", "program": "dft", "energy_above_hull_meV_per_atom": 30}, "notes_on_the_results": {"notes": ["By their coarse meshes of k-points, the list's energies can be several meV off.", "The crystal's relaxation began in space group P-31c with 18 atoms in the primitive cell, and didn't keep that symmetry.", "The magnetic order is undecided, since the lowest states are too close to rank with confidence. One of them has opposed spins and no net moment, and the values are for another.", "This is the lowest state found from 19 collinear starts. The list's distances and energies, per Mn or V atom, are from rougher runs with fewer k-points, on the structure relaxed from parallel spins. In the rougher runs, an opposed order at +1.9 meV per Mn or V atom has a gap in r²SCAN+U+rVV10 that is 0.15 eV wider than parallel spins'. The list leaves out further states, from +1.9 up.", "The electrons with a U may settle in several states, and this is the lowest that a search found in this cell. The orbitals with a U have less symmetry than the starting structure, and the atoms were free to follow. A run that starts from free atoms' orbitals, with high parallel spins, ends instead in a metal. That lies 38 meV per atom above the lowest state that a search of the orbitals finds, with both on a starting guess that a learned potential had relaxed and DFT hadn't."]}}